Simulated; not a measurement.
{"formula": "AgNi2RuO6", "space_group": "R3", "property": "dielectric response", "method": {"name": "r²SCAN+U (U = 2.4 eV on Ni) finite displacements for the vibrations and the Born charges, by forces and Berry phases, and HSE06 perturbation theory for the electronic permittivity, at 0 K, in its magnetic order", "program": "dft", "known_error": "In our tests of this method on magnetic insulators in which HSE06 gave a value, most of them with a U, the electronic permittivity was typically 5% from the measured one (12 crystals, whose mean errors reached 10%), and the static one typically 7% (15, many measured at room temperature, whose mean errors reached 21%), but no tested crystal had a moment on a 4d or 5d metal."}, "notes": ["Perturbation theory here doesn't take r²SCAN with spin, so the electronic permittivity is HSE06's, on the same structure.", "The indices and the reflectance, at normal incidence, hold well below the gap and above the vibrations, and the polarisability is by Clausius and Mossotti's relation. A single permittivity is a mean over directions, and the single index and the reflectance follow from the mean electronic permittivity. The principal indices are listed lowest first, and the birefringence is their spread.", "Tensors have x along a and y in the plane of a and b, and a Born tensor is that of the atom at its site's listed position, with a row for each direction of the field. An element's sites are numbered in the structure's order.", "The listed frequencies are harmonic, at Γ and transverse, with each degenerate set given once. Stability away from Γ wasn't calculated.", "The static permittivity is for a cell that keeps its shape, so it leaves out any part from a piezoelectric strain.", "The remaining notes are on the crystal's structure and ground state.", "r²SCAN+U can choose the wrong magnetic order, or give one to a crystal that really has none."], "caution": "Some of these results are doubtful; see the notes after them.", "values": {"static_permittivity": 27.7, "electronic_permittivity": 17.7, "ionic_permittivity": 9.95, "refractive_index": 4.21, "principal_refractive_indices": [4.197, 4.197, 4.234], "birefringence": 0.037, "reflectance_below_the_gap": 0.38, "electronic_polarisability_Å3_per_formula_unit": 21.6, "static_permittivity_tensor": [[26.5, 0, 0], [0, 26.5, 0], [0, 0, 30.1]], "electronic_permittivity_tensor": [[17.6, 0, 0], [0, 17.6, 0], [0, 0, 17.9]], "born_charges_e": [{"site": "Ag", "mean": 3.61, "tensor": [[3.2, 0.34, 0], [-0.34, 3.2, 0], [0, 0, 4.43]]}, {"site": "Ni1", "mean": 2.46, "tensor": [[2.43, 0.1, 0], [-0.1, 2.43, 0], [0, 0, 2.53]]}, {"site": "Ni2", "mean": 2.05, "tensor": [[1.75, -0.97, 0], [0.97, 1.75, 0], [0, 0, 2.64]]}, {"site": "Ru", "mean": 5.13, "tensor": [[4.82, -5.04, 0], [5.04, 4.82, 0], [0, 0, 5.76]]}, {"site": "O1", "mean": -2.32, "tensor": [[-3.46, -0.05, 0.96], [-2.24, -1.3, 0.29], [2.19, -0.2, -2.21]]}, {"site": "O2", "mean": -2.09, "tensor": [[-2.64, 0.98, 0.95], [-0.54, -0.72, 0.51], [1.52, 0.3, -2.91]]}], "infrared_active_frequencies_cm-1": [148, 188, 199, 216, 251, 272, 297, 345, 346, 406, 417, 417, 457, 498, 521, 563, 582, 605], "permittivity_that_each_adds": [0.52, 0.54, 0.01, 0.08, 0.55, 0.95, 0.55, 0.14, 0.43, 0.14, 0.16, 0.37, 2.13, 1.26, 0.63, 0.56, 0.83, 0.09], "other_optical_frequencies_cm-1": [], "highest_polar_longitudinal_frequency_cm-1": 631}, "structure": {"cell": {"a": 5.136, "c": 14.003}, "sites": [["Ag", "3a", 0, 0, 0], ["Ni", "3a", 0, 0, 0.2038], ["Ni", "3a", 0, 0, 0.7073], ["Ru", "3a", 0, 0, 0.5067], ["O", "9b", 0.0023, 0.3485, 0.7778], ["O", "9b", 0.0597, 0.6915, 0.2689]], "relaxed_in": "r²SCAN+U (U = 2.4 eV on Ni)", "starting_structure": "a calculated one from the Alexandria database"}, "ground_state": {"method": "r²SCAN+U", "program": "dft", "energy_above_hull_meV_per_atom": 54, "magnetic_order": "ferrimagnetic"}, "notes_on_the_results": {"notes": ["For one entry of the Born tensor of the site Ru, r²SCAN+U gives 4.82 e and HSE06 gives 7.09 e. So large a difference is rare in our runs, and either calculation's Born charges may be far off, as may any figure that rests on them.", "Of the 9.95 that the ions add to the mean permittivity, 2.13 comes from the vibration at 457 cm⁻¹ (kinetic energy 90% O), 1.26 from that at 498 cm⁻¹ (91% O) and 0.95 from that at 272 cm⁻¹ (61% Ni, 20% O and 13% Ru). The lowest vibration that adds 0.1 or more is at 148 cm⁻¹ (45% Ag, 32% Ni and 16% Ru), and adds 0.52. The polar vibrations' mean frequency, weighted by what each adds and taken over inverse squares, is 316 cm⁻¹.", "The lowest optical vibration's kinetic energy is 45% Ag, 32% Ni and 16% Ru, and the highest one's 99% O.", "Where the gap without exact exchange is narrow or closed, as it is here, HSE06's electronic permittivity can be far off.", "Whether it has a gap depends on its magnetic state, since it is a metal in at least one other that was tried.", "A comparison in PBEsol, with a U of 5 eV on Ag, 6.2 eV on Ni and 3.5 eV on Ru, on the crystal relaxed again, gave no result. In PBEsol+U the least direct gap is only 0.29 eV, under our limit of 0.3 eV, below which the response to a field may not be converged. That relaxation, and any run in PBEsol with phonons or Berry phases, count in this record's times, but not in its values.", "The remaining notes are on the crystal's structure and ground state.", "The crystal has moments on Ag and Ru, which have no U, and in our tests on such compounds the gap in r²SCAN+U was typically a third of HSE06's.", "The ground state leaves out spin–orbit coupling, which is strong on Ru, and can change or remove the moments, and with them the order and any gap."]}, "run_times": {"this_property": ["r²SCAN+U finite-difference Γ-point phonons with their ground state (10 atoms, 432 k-points, spin-polarised): 11 min on 16 vCPUs (Intel Xeon).", "r²SCAN+U single point with Berry-phase polarisation, 21 runs (10 atoms, 8×8×8 k-mesh, spin-polarised): 19 to 86 s each on 16 vCPUs, summing to 16 min.", "HSE06 single point (10 atoms, 98 k-points, spin-polarised): 65 s on 16 vCPUs (AMD EPYC).", "HSE06 DFPT permittivity and Born charges with their ground state (10 atoms, 98 k-points, further k-points of its own for the field's response, spin-polarised): 3.9 min on 32 vCPUs (Intel Xeon).", "PBEsol+U single point, 14 runs (10 atoms, spin-polarised): from 11 s (98 k-points) to 51 s (8×8×8 k-mesh) on 4 vCPUs (Intel Xeon), summing to 6.1 min.", "PBEsol+U search for the lowest filling of the orbitals, 2 runs (10 atoms, 25 k-points, spin-polarised, light settings): 7 to 21 s each on 4 vCPUs (Intel Xeon).", "PBEsol+U relaxation (10 atoms, 200 k-points, spin-polarised, 6 steps): 27 s on 16 vCPUs (Intel Xeon).", "PBEsol+U single point with band energies (10 atoms, 7×7×7 k-mesh, bands at 250 k-points, spin-polarised): 28 s on 16 vCPUs (Intel Xeon).", "PBEsol+U single point with band energies, 2 runs (10 atoms, 7×7×7 k-mesh, bands at 45 k-points, spin-polarised): 50 to 62 s each on 4 vCPUs (Intel Xeon).", "Together these used 10 vCPU-hours."]}}